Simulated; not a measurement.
{"material": "amorphous SiO₂/largely crystalline HfO₂ with an oxide layer of 50% Nd and 50% Sc, at 3.6×10¹⁴ cations/cm²", "family": "thinner and thicker dipole layers between amorphous silica and largely crystalline hafnia", "design": {"dopant": "Sc", "codopant": "Nd", "share": 50, "cations": 4}, "added_cations_1e14_per_cm2": {"Nd": 1.81, "Sc": 1.81}, "method": "Learned potentials made this structure. NEP89 quenched the two films, and PET-MAD relaxed them, and then, with every mass set to 25 u, melted the middle of the stack at 5000 K, held it at 3200 K for 4.5 ps, cooled it to 1400 K in 9 ps and then to 100 K, and relaxed it. r²SCAN in our DFT code at 500 eV (PAW, Γ point, dipole correction) then relaxed it for up to 12 steps, towards 0.12 eV/Å. Atoms tagged 0 stayed where the potentials put them, and those tagged 2 moved as one body. The undoped stacks' and crystalline oxides' values were calculated beforehand in our DFT code, with the same PAW files. A threshold shift is the vacuum step of a blank, which is the same stack with a layer of HfO₂, less this stack's. The learned potential is poor for open 4f shells, so it melted La in place of Nd, and only the DFT relaxation tells the two apart. There Nd is trivalent, with its 4f electrons held in the core, so their levels are left out of the gap. The blank's layer has as many cations as this one. What HSE06 adds to the blank is taken from a blank with eight. No cell was tested for whether bonds still join the silica to the hafnia.", "check_against_measurements": "At this dose the method failed its check. With La, Al and Y, mean shifts from the blank were 0.165 V off, where predicting no shift gives 0.166, though the three came out in the measured order. From the stack with no layer, which wasn't the check's zero, they were 0.05 V off. The measured values were interpolated or scaled from other doses, and the other elements and quantities are unchecked at this one. No measured shift was compared for Nd. Measured with Sc alone, in other stacks: −0.05 V for a whole film of its oxide, with fixed charge taken out (Adachi et al., ECS Transactions 11(4), 157, 2007).", "limits": "There is no silicon channel, gate metal or fixed charge, and the layer was put at the interface by hand. The potentials have no explicit long-range electrostatics. PET-MAD's energies favour large dipoles more than r²SCAN's do, so it probably exaggerates differences between layers. The slab's free faces can set its gap. The melt's height is fixed by an assumed volume for each oxide, which the added thickness mostly repeats.", "note": "This is one small glass. Its step scatters from glass to glass by 0.6 to 1.2 V, depending on the layer, so only the mean of many is a prediction. A state's shares are as our DFT code divides it among the atoms, and another division would give other shares.", "caution": "Some of these results are doubtful; see the notes after them.", "zero_of_the_shifts": "The blank only adds HfO₂ to HfO₂, which should shift nothing, yet its vacuum step lies 0.21 ± 0.05 V from that of the stack with no layer, for an unknown cause. So the zero of these shifts is unsure by about that much, and those from the blank were mostly more negative than the measured ones.", "threshold_shift_of_all_cells_V": {"mean": -0.239, "standard_error": 0.07, "cells": 127, "mean_from_the_stack_with_no_layer": -0.028}, "r2SCAN": {"vacuum_step_hafnia_less_silica_eV": -1.239, "slab_gap_eV": 3.965, "highest_filled_state_shares": {"O": 0.95, "Si": 0.03, "Hf": 0.01, "Sc": 0.01, "Nd": 0.0}, "lowest_empty_state_shares": {"O": 0.45, "Si": 0.0, "Hf": 0.55, "Sc": 0.0, "Nd": 0.0}, "threshold_shift_V": -0.752, "largest_force_left_eV_per_angstrom": 0.089, "dopants": {"Nd": {"effective_coordination_number": 4.87, "oxygen_bond_angstrom": 2.382, "share_of_its_oxygens_on_Si": 0.55, "share_of_its_oxygens_on_Hf": 0.73}, "Sc": {"effective_coordination_number": 4.72, "oxygen_bond_angstrom": 2.025, "share_of_its_oxygens_on_Si": 0.4, "share_of_its_oxygens_on_Hf": 0.6}}, "Si_O_Si_bridges": 42, "oxygens_on_one_Si": 12, "O_O_bonds": 0}, "structure_from_the_learned_potentials": {"cell_angstrom": [10.5, 10.5, 28.0], "elements": "O O O Si O Si O Si O O O Si Si O Si O Si O O Si O O O Si Si O O O Si Si O Si O Si O Si O Si O Si O O Si O Si O O O O Si O O O O O O O O O O Si O Si O Si O O O O O Si O Hf Hf O Hf O O O O O O Hf O Hf Hf O Hf O Hf O O O O O Hf Hf Hf O O Hf O Hf O O O O Hf Hf O O O Hf O O O Hf O O Hf O O O Hf O O O O O O Hf O Hf O O O Hf O O Hf O O Hf O O O Sc Sc O Nd O O O Nd", "tags": "1110100110100011111010010000001110010101011001001011010100111100100011102221121221221211112211121112121211212121221211222122212121112122121212211111111111", "positions_angstrom": [[2.357, 5.921, 10.009], [2.219, 3.471, 10.62], [4.665, 0.549, 10.039], [3.048, 6.274, 8.603], [5.832, 5.616, 9.819], [3.704, 4.766, 6.138], [3.866, 1.414, 7.649], [4.763, 0.818, 11.657], [7.825, 0.182, 14.509], [5.513, 8.206, 5.524], [6.54, 3.87, 11.919], [8.765, 9.824, 6.456], [5.03, 0.634, 8.465], [2.208, 0.648, 5.7], [2.362, 9.36, 11.746], [7.716, 8.818, 12.495], [5.632, 7.113, 9.178], [7.366, 6.335, 11.841], [8.359, 1.615, 9.995], [8.962, 6.721, 6.647], [3.294, 8.949, 14.475], [8.94, 5.704, 7.927], [10.147, 10.12, 5.612], [3.846, 7.771, 13.466], [7.987, 1.631, 8.443], [7.657, 6.452, 5.677], [0.04, 3.918, 9.084], [5.44, 9.821, 7.574], [5.764, 9.775, 5.967], [8.961, 4.293, 8.724], [3.578, 10.35, 12.203], [6.625, 7.788, 11.908], [1.346, 1.521, 9.051], [3.611, 1.467, 6.048], [2.461, 5.691, 5.535], [7.035, 3.908, 15.567], [8.666, 0.412, 7.646], [9.508, 0.989, 10.912], [1.766, 6.825, 7.782], [1.086, 10.413, 9.213], [6.324, 6.992, 7.721], [8.26, 4.544, 10.157], [2.446, 4.964, 11.312], [6.371, 1.542, 8.516], [6.106, 6.777, 6.115], [8.882, 0.639, 12.333], [8.414, 3.063, 7.794], [5.112, 5.533, 5.712], [10.194, 10.299, 10.066], [1.471, 6.856, 6.173], [6.196, 8.118, 10.339], [2.115, 9.596, 10.156], [4.819, 0.511, 5.372], [3.9, 5.128, 11.912], [8.879, 8.308, 7.052], [4.299, 2.16, 12.399], [3.632, 4.993, 7.759], [3.628, 3.132, 5.726], [1.181, 9.788, 12.761], [0.016, 2.262, 11.15], [7.568, 10.366, 12.96], [5.377, 7.854, 12.934], [1.202, 9.896, 6.118], [1.726, 8.403, 5.638], [6.879, 5.036, 10.922], [1.096, 9.805, 7.722], [4.09, 7.516, 8.802], [7.354, 10.024, 5.639], [8.18, 3.15, 14.626], [1.259, 5.086, 12.464], [0.945, 2.843, 9.904], [10.402, 6.494, 5.905], [4.114, 9.351, 22.194], [9.371, 9.346, 22.207], [5.261, 0.598, 22.628], [2.969, 5.756, 18.422], [6.729, 4.092, 19.039], [0.335, 2.346, 20.81], [2.962, 3.695, 14.278], [5.587, 5.85, 20.81], [5.257, 4.101, 22.624], [4.153, 7.314, 18.426], [4.11, 5.848, 22.194], [8.117, 2.346, 20.624], [7.614, 9.011, 17.842], [1.452, 0.598, 21.092], [8.171, 8.005, 16.324], [0.248, 4.107, 17.163], [0.539, 0.261, 15.151], [1.311, 8.953, 14.728], [0.338, 9.348, 20.811], [8.112, 5.85, 20.623], [7.164, 1.051, 18.828], [1.536, 4.102, 18.951], [6.214, 0.393, 12.246], [1.447, 7.597, 21.088], [9.373, 1.407, 15.006], [5.699, 2.525, 18.279], [7.249, 7.391, 18.934], [2.821, 0.603, 22.567], [0.812, 9.278, 18.198], [0.014, 7.592, 22.622], [1.91, 5.37, 14.574], [5.257, 7.598, 22.625], [5.994, 4.614, 14.61], [9.933, 6.003, 17.703], [8.075, 0.598, 22.585], [8.143, 5.506, 18.469], [4.112, 2.348, 22.196], [4.035, 3.859, 18.298], [2.86, 5.845, 20.605], [1.657, 2.661, 16.702], [1.448, 4.096, 21.089], [2.866, 9.359, 20.607], [0.382, 8.416, 16.491], [5.592, 9.351, 20.815], [9.136, 1.659, 18.774], [1.991, 5.497, 16.682], [2.818, 4.099, 22.563], [9.369, 2.344, 22.206], [0.332, 5.845, 20.806], [2.58, 9.685, 17.366], [8.072, 7.599, 22.58], [6.702, 4.099, 21.106], [0.014, 4.095, 22.624], [9.363, 10.122, 18.195], [2.865, 2.346, 20.606], [9.492, 2.138, 16.856], [2.818, 7.6, 22.557], [1.107, 0.82, 18.99], [4.118, 9.306, 18.478], [1.491, 7.579, 19.017], [9.366, 5.844, 22.205], [2.896, 7.874, 12.11], [8.071, 4.097, 22.58], [8.121, 9.356, 20.624], [2.562, 2.307, 18.393], [0.018, 0.595, 22.627], [4.214, 1.113, 18.493], [6.707, 0.599, 21.109], [9.372, 3.732, 18.693], [5.591, 2.348, 20.816], [6.702, 7.599, 21.106], [7.759, 5.007, 16.543], [10.406, 4.838, 15.211], [0.595, 7.159, 14.299], [4.842, 3.984, 13.157], [9.712, 6.863, 15.908], [3.541, 6.436, 14.286], [2.233, 1.632, 13.927], [5.761, 9.517, 17.505], [6.335, 2.736, 16.477], [0.087, 2.462, 13.798], [9.471, 4.193, 12.971]]}, "structure_after_r2SCAN": {"cell_angstrom": [10.5, 10.5, 28.0], "elements": "O O O Si O Si O Si O O O Si Si O Si O Si O O Si O O O Si Si O O O Si Si O Si O Si O Si O Si O Si O O Si O Si O O O O Si O O O O O O O O O O Si O Si O Si O O O O O Si O Hf Hf O Hf O O O O O O Hf O Hf Hf O Hf O Hf O O O O O Hf Hf Hf O O Hf O Hf O O O O Hf Hf O O O Hf O O O Hf O O Hf O O O Hf O O O O O O Hf O Hf O O O Hf O O Hf O O Hf O O O Sc Sc O Nd O O O Nd", "tags": "1110100110100011111010010000001110010101011001001011010100111100100011102221121221221211112211121112121211212121221211222122212121112122121212211111111111", "positions_angstrom": [[2.338, 5.894, 9.986], [2.254, 3.403, 10.507], [4.667, 0.467, 10.02], [3.048, 6.274, 8.603], [5.828, 5.546, 9.765], [3.704, 4.766, 6.138], [3.866, 1.414, 7.649], [4.778, 0.666, 11.636], [7.863, -0.106, 14.454], [5.513, 8.206, 5.524], [6.46, 3.695, 11.762], [8.765, 9.824, 6.456], [5.03, 0.634, 8.465], [2.208, 0.648, 5.7], [2.388, 9.198, 11.76], [7.84, 8.675, 12.353], [5.627, 7.061, 9.17], [7.346, 6.172, 11.834], [8.342, 1.563, 9.998], [8.962, 6.721, 6.647], [3.461, 8.854, 14.422], [8.94, 5.704, 7.927], [10.147, 10.12, 5.612], [3.957, 7.652, 13.436], [7.987, 1.631, 8.443], [7.657, 6.452, 5.677], [0.04, 3.918, 9.084], [5.44, 9.821, 7.574], [5.764, 9.775, 5.967], [8.961, 4.293, 8.724], [3.577, 10.23, 12.173], [6.688, 7.655, 11.867], [1.334, 1.451, 9.051], [3.611, 1.467, 6.048], [2.461, 5.691, 5.535], [7.098, 3.53, 15.332], [8.666, 0.412, 7.646], [9.5, 0.936, 10.89], [1.766, 6.825, 7.782], [1.089, 10.339, 9.235], [6.324, 6.992, 7.721], [8.273, 4.486, 10.158], [2.458, 4.878, 11.231], [6.371, 1.542, 8.516], [6.106, 6.777, 6.115], [8.886, 0.572, 12.327], [8.414, 3.063, 7.794], [5.112, 5.533, 5.712], [10.188, 10.24, 10.075], [1.471, 6.856, 6.173], [6.226, 8.031, 10.329], [2.086, 9.487, 10.176], [4.819, 0.511, 5.372], [3.9, 5.036, 11.847], [8.879, 8.308, 7.052], [4.315, 1.989, 12.394], [3.632, 4.993, 7.759], [3.628, 3.132, 5.726], [1.252, 9.55, 12.839], [-0.007, 2.232, 11.095], [7.592, 10.181, 12.894], [5.495, 7.75, 12.94], [1.202, 9.896, 6.118], [1.726, 8.403, 5.638], [6.848, 4.92, 10.874], [1.096, 9.805, 7.722], [4.09, 7.516, 8.802], [7.354, 10.024, 5.639], [8.227, 2.832, 14.344], [1.253, 4.958, 12.357], [0.943, 2.801, 9.849], [10.402, 6.494, 5.905], [4.18, 8.884, 21.943], [9.437, 8.879, 21.955], [5.327, 0.131, 22.377], [3.05, 5.324, 18.201], [6.807, 3.61, 18.782], [0.401, 1.879, 20.558], [3.004, 3.525, 14.147], [5.652, 5.383, 20.558], [5.323, 3.634, 22.372], [4.199, 6.893, 18.196], [4.176, 5.381, 21.942], [8.183, 1.88, 20.372], [7.625, 8.631, 17.651], [1.518, 0.131, 20.84], [8.115, 7.629, 16.13], [0.284, 3.773, 16.929], [0.621, 0.027, 15.134], [1.49, 8.751, 14.872], [0.404, 8.881, 20.56], [8.178, 5.383, 20.371], [7.124, 0.623, 18.546], [1.582, 3.671, 18.707], [6.232, 0.2, 12.2], [1.513, 7.13, 20.836], [9.474, 1.109, 14.758], [5.701, 2.11, 17.986], [7.291, 6.974, 18.707], [2.887, 0.136, 22.316], [0.792, 8.869, 18.078], [0.08, 7.126, 22.37], [1.995, 5.209, 14.423], [5.323, 7.132, 22.374], [6.011, 4.321, 14.515], [9.96, 5.65, 17.463], [8.141, 0.132, 22.334], [8.192, 5.101, 18.236], [4.178, 1.881, 21.945], [4.084, 3.441, 18.047], [2.926, 5.378, 20.353], [1.727, 2.285, 16.433], [1.514, 3.629, 20.838], [2.932, 8.892, 20.355], [0.185, 8.171, 16.396], [5.658, 8.884, 20.563], [9.026, 1.332, 18.467], [2.019, 5.133, 16.509], [2.883, 3.632, 22.311], [9.435, 1.877, 21.955], [0.398, 5.378, 20.555], [2.515, 9.086, 16.95], [8.138, 7.132, 22.328], [6.768, 3.632, 20.854], [0.08, 3.628, 22.372], [9.384, 9.824, 18.085], [2.93, 1.879, 20.354], [9.516, 1.867, 16.596], [2.884, 7.133, 22.306], [1.356, 0.301, 18.744], [4.074, 8.87, 18.151], [1.543, 7.144, 18.781], [9.432, 5.377, 21.954], [3.032, 7.739, 12.057], [8.137, 3.63, 22.328], [8.187, 8.889, 20.372], [2.588, 1.893, 18.138], [0.084, 0.128, 22.375], [4.213, 0.677, 18.113], [6.772, 0.132, 20.857], [9.454, 3.383, 18.505], [5.657, 1.882, 20.564], [6.768, 7.132, 20.855], [7.859, 4.566, 16.334], [10.45, 4.586, 14.979], [0.777, 6.98, 14.296], [4.827, 3.816, 13.05], [9.724, 6.574, 15.684], [3.619, 6.314, 14.253], [2.337, 1.412, 13.978], [5.757, 9.061, 17.291], [6.402, 2.322, 16.211], [0.245, 2.181, 13.648], [9.62, 3.927, 12.83]]}, "notes_on_the_results": {"known_limit": "Where our DFT code holds a lanthanide's 4f shell in the core, it uses pslibrary's PAW files with an added f projector. That projector was set by agreement with VASP, so a repeat in VASP isn't wholly independent. "}, "run_times": ["melt and quench of 2 cells with the learned potential PET-MAD, 64 runs (154 atoms): 2,997 to 4,966 s each on 4 vCPUs (AMD EPYC, Intel Xeon).", "r²SCAN relaxation in our DFT code, 128 runs (154 atoms): 98 to 805 s each on 16 vCPUs (AMD EPYC, Intel Xeon).", "HSE06 single point in our DFT code, 4 runs (154 atoms): 372 to 585 s each on 16 vCPUs (AMD EPYC)."]}